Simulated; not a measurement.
{"material": "ZrNi₂Si₂ on c-BN(001)", "family": "contacts to nitride semiconductors", "design": {"semiconductor": "c-BN", "face": "(001)", "contact": "ZrNi2Si2"}, "name": "ZrNi₂Si₂ on c-BN(001)", "semiconductor": "c-BN", "semiconductor_face": "(001)", "contact": "ZrNi2Si2", "contact_structure": "relaxed from COD 1530965", "contact_space_group": "I4/mmm", "spin": "none, so any magnetic order is left out", "terminating_element": null, "segregated_element": null, "method": "Periodic cells of alternating semiconductor and contact, each with two interfaces and its own orientation of the contact, which takes the strain. The learned potential PET-MAD chose each cell's endings and arrangement. Our DFT code then relaxed all but the semiconductor's middle in r²SCAN (PAW, 480 eV). A barrier joins r²SCAN's Fermi level to the bulk's HSE06 band edges through the electrostatic potential in that middle, with spin–orbit coupling in the valence edge. It and the interface energy are means of the cell's two interfaces. The interface energy is against the bulk semiconductor and the strained contact, whose strain energy is the learned potential's, at the chemical potentials given, which are in the middle of any range that is left free, and against the pure element for any added atoms. That with no reservoir has each cell at the potentials that favour it least, of those that the two crystals allow. A relaxation has settled once its forces are under 0.12 eV/Å and the next step promises under 0.03 eV, or once they are under 0.35 eV/Å and two steps have gained under 0.03 eV.", "check_against_measurements": {"summary": "This method failed its comparison with measurements on such contacts. Against published electron barriers of 13 contacts on GaN and AlN, it was 1.16 eV off (root mean square), though studies of n-type and p-type layers differ by more than that among themselves. Within one study, the difference between two contacts was 1.00 eV off, which is worse than the 0.42 eV of predicting none. AlGaN₂, BN, most compounds and interface energies are unchecked. That comparison came before the search was made to favour stoichiometric faces, and a rerun of most of its cases was still worse than predicting none. The calculated gaps of GaN and AlN are 3.15 and 5.61 eV, against a measured 3.43 (Liu et al., MRS Proceedings) and 6.02 (Physical Review B 82, 075208, 2010). So these values are this method's, and aren't known to be a real contact's.", "properties": {}}, "notes": ["with one cell, the barrier is that of the arrangement found, and another search could give a different one", "every interface is clean and at 0 K; the search lets the outer 3 to 4 Å of each crystal mix, which for a reactive metal can take up most or all of the contact, as that may be only 11 Å thick", "the search is short and can miss the lowest arrangement, and the barriers have no image lowering or band bending", "the k-mesh is shifted to leave out the zone's centre, so states at a band's very edge aren't sampled; a negative barrier means that the Fermi level lies in the band, and its size is rough", "VASP supplied the band edges' small steps from the k-mesh to the true extrema, and the spin–orbit shift", "in choosing the cells, any more or less N than a stoichiometric face has was priced at whichever end of the semiconductor's range of chemical potentials favours it least"], "electron_barrier_eV": 2.81, "hole_barrier_eV": 2.98, "hse06_band_gap_eV": 5.78, "interface_energy_J_per_m2": 3.6, "interface_energy_with_no_reservoir_J_per_m2": 4.46, "values_are": "means over the cells", "cells_without_a_result": 0, "barrier_standard_error_eV": 0.27, "barrier_standard_error_is": "from the 0.27 eV by which such a contact's cells usually scatter", "chemical_potentials_against_the_elements_eV": {"B": -1.32, "N": -1.32, "Zr": -1.41, "Ni": -0.71, "Si": -0.71}, "cells": [{"contact_face": "(001)", "contact_strains_percent": [-3.6, -3.6], "area_angstrom2": 26.1, "formula": "B40N40Ni12Si12Zr4", "electron_barrier_eV": 2.81, "hole_barrier_eV": 2.98, "interface_energy_J_per_m2": 3.6, "k_mesh": [6, 6, 1], "largest_force_eV_per_angstrom": 0.207, "relaxation_settled": true, "thickest_mixed_layer_angstrom": 0.0, "contact_atoms": 28, "contact_atoms_over_3.6_angstrom_from_the_semiconductors": 12, "structure_from_the_learned_potential": {"lattice_angstrom": [[5.11, 0.0, 0.0], [0.0, 5.11, 0.0], [1.28, 1.273, 31.852]], "species": ["Si", "Si", "Ni", "Ni", "Ni", "Ni", "Si", "Si", "B", "B", "N", "N", "N", "N", "B", "B", "B", "B", "N", "N", "N", "N", "B", "B", "B", "B", "N", "N", "N", "N", "B", "B", "B", "B", "N", "N", "N", "N", "B", "B", "B", "B", "N", "N", "N", "N", "B", "B", "B", "B", "N", "N", "N", "N", "B", "B", "B", "B", "N", "N", "N", "N", "B", "B", "B", "B", "N", "N", "N", "N", "B", "B", "B", "B", "N", "N", "N", "N", "B", "B", "B", "B", "N", "N", "N", "N", "B", "B", "Si", "Si", "Ni", "Ni", "Ni", "Ni", "Si", "Si", "Zr", "Zr", "Si", "Si", "Ni", "Ni", "Ni", "Ni", "Si", "Si", "Zr", "Zr"], "cartesian_positions_angstrom": [[1.279, 2.712, -12.255], [3.837, 4.963, -12.256], [0.004, 1.282, -11.082], [2.559, 1.284, -11.083], [2.558, 3.836, -10.67], [0.002, 3.836, -10.668], [3.836, 1.29, -9.326], [1.281, 1.264, -9.327], [3.833, 3.831, -9.038], [1.277, 3.834, -9.037], [3.835, 5.063, -8.119], [3.834, 2.606, -8.113], [1.279, 2.6, -8.119], [1.278, 5.06, -8.114], [2.558, 5.099, -7.201], [0.003, 2.565, -7.202], [0.002, 5.098, -7.202], [2.557, 2.564, -7.2], [2.554, 1.276, -6.323], [-0.002, 1.276, -6.326], [2.557, 3.831, -6.303], [0.002, 3.831, -6.304], [3.832, 1.281, -5.411], [1.277, 1.277, -5.411], [3.834, 3.834, -5.397], [1.281, 3.833, -5.397], [3.834, 0.006, -4.512], [3.833, 2.554, -4.511], [1.277, 2.552, -4.511], [1.282, 5.112, -4.512], [2.556, 2.555, -3.605], [2.558, 0.001, -3.604], [5.11, 2.555, -3.604], [5.114, 0.001, -3.606], [2.555, 3.832, -2.71], [2.555, 1.278, -2.71], [5.11, 3.832, -2.71], [5.11, 1.278, -2.71], [3.832, 1.278, -1.807], [3.832, 3.832, -1.807], [1.278, 1.278, -1.807], [1.278, 3.832, -1.807], [3.832, 2.555, -0.903], [3.832, 5.11, -0.903], [1.278, 2.555, -0.903], [1.278, 5.11, -0.903], [0.0, 0.0, 0.0], [0.0, 2.555, 0.0], [2.555, 0.0, 0.0], [2.555, 2.555, 0.0], [0.0, 1.278, 0.903], [0.0, 3.832, 0.903], [2.555, 1.278, 0.903], [2.555, 3.832, 0.903], [1.278, 3.832, 1.807], [1.278, 1.278, 1.807], [3.832, 3.832, 1.807], [3.832, 1.278, 1.807], [1.278, 5.11, 2.71], [1.278, 2.555, 2.71], [3.832, 5.11, 2.71], [3.832, 2.555, 2.71], [2.555, 2.558, 3.601], [2.555, 0.002, 3.606], [0.002, 2.555, 3.605], [0.001, 0.005, 3.603], [2.553, 1.283, 4.51], [2.555, 3.831, 4.514], [5.112, 1.278, 4.514], [0.004, 3.836, 4.51], [3.833, 1.283, 5.394], [3.837, 3.837, 5.399], [1.279, 1.281, 5.409], [1.279, 3.834, 5.41], [3.827, 0.008, 6.3], [3.838, 2.556, 6.301], [1.282, 2.557, 6.323], [1.279, 5.112, 6.322], [5.104, 2.558, 7.205], [2.571, 2.555, 7.201], [2.564, 0.004, 7.207], [5.098, 5.113, 7.2], [2.612, 3.832, 8.111], [5.065, 1.278, 8.113], [5.068, 3.837, 8.118], [2.603, 1.281, 8.12], [3.839, 1.28, 9.033], [3.838, 3.836, 9.034], [1.297, 3.836, 9.321], [1.27, 1.281, 9.323], [3.836, 2.554, 10.665], [3.838, 5.109, 10.666], [1.281, 2.555, 11.077], [1.282, 5.109, 11.079], [4.963, 3.832, 12.253], [2.709, 1.279, 12.253], [5.176, 1.277, 13.449], [2.497, 3.836, 13.448], [5.084, 3.826, 14.59], [2.591, 1.285, 14.59], [1.283, 0.0, 15.905], [3.838, 2.555, 15.945], [3.838, 0.0, 15.926], [1.283, 2.556, 15.927], [5.122, 1.247, 17.26], [2.554, 3.864, 17.26], [5.114, 3.772, 18.399], [2.561, 1.34, 18.399]]}, "structure_relaxed_in_r2scan": {"lattice_angstrom": [[5.11, 0.0, 0.0], [0.0, 5.11, 0.0], [1.286, 1.275, 31.911]], "species": ["Si", "Si", "Ni", "Ni", "Ni", "Ni", "Si", "Si", "B", "B", "N", "N", "N", "N", "B", "B", "B", "B", "N", "N", "N", "N", "B", "B", "B", "B", "N", "N", "N", "N", "B", "B", "B", "B", "N", "N", "N", "N", "B", "B", "B", "B", "N", "N", "N", "N", "B", "B", "B", "B", "N", "N", "N", "N", "B", "B", "B", "B", "N", "N", "N", "N", "B", "B", "B", "B", "N", "N", "N", "N", "B", "B", "B", "B", "N", "N", "N", "N", "B", "B", "B", "B", "N", "N", "N", "N", "B", "B", "Si", "Si", "Ni", "Ni", "Ni", "Ni", "Si", "Si", "Zr", "Zr", "Si", "Si", "Ni", "Ni", "Ni", "Ni", "Si", "Si", "Zr", "Zr"], "cartesian_positions_angstrom": [[1.272, 2.67, -12.283], [3.83, 4.999, -12.283], [-0.004, 1.28, -11.088], [2.552, 1.28, -11.088], [2.551, 3.835, -10.719], [-0.004, 3.834, -10.718], [3.83, 1.301, -9.33], [1.273, 1.254, -9.33], [3.83, 3.835, -9.047], [1.272, 3.831, -9.047], [3.83, 5.07, -8.122], [3.828, 2.609, -8.112], [1.274, 2.595, -8.122], [1.274, 5.057, -8.112], [2.553, 5.095, -7.225], [-0.003, 2.568, -7.222], [-0.003, 5.095, -7.221], [2.55, 2.568, -7.224], [2.556, 1.275, -6.331], [0.002, 1.276, -6.33], [2.553, 3.832, -6.309], [-0.002, 3.831, -6.307], [3.835, 1.279, -5.419], [1.277, 1.276, -5.42], [3.83, 3.834, -5.407], [1.275, 3.831, -5.407], [3.831, 0.004, -4.514], [3.834, 2.555, -4.514], [1.28, 2.55, -4.514], [1.277, 5.11, -4.515], [2.556, 2.554, -3.612], [2.554, 0.002, -3.613], [5.111, 2.553, -3.613], [5.109, 0.002, -3.614], [2.555, 3.832, -2.71], [2.555, 1.278, -2.71], [5.11, 3.832, -2.71], [5.11, 1.278, -2.71], [3.832, 1.278, -1.807], [3.832, 3.832, -1.807], [1.278, 1.278, -1.807], [1.278, 3.832, -1.807], [3.832, 2.555, -0.903], [3.832, 5.11, -0.903], [1.278, 2.555, -0.903], [1.278, 5.11, -0.903], [0.0, 0.0, 0.0], [0.0, 2.555, 0.0], [2.555, 0.0, 0.0], [2.555, 2.555, 0.0], [0.0, 1.278, 0.903], [0.0, 3.832, 0.903], [2.555, 1.278, 0.903], [2.555, 3.832, 0.903], [1.278, 3.832, 1.807], [1.278, 1.278, 1.807], [3.832, 3.832, 1.807], [3.832, 1.278, 1.807], [1.278, 5.11, 2.71], [1.278, 2.555, 2.71], [3.832, 5.11, 2.71], [3.832, 2.555, 2.71], [2.554, 2.554, 3.611], [2.553, -0.002, 3.61], [0.002, 2.554, 3.611], [0.002, -0.001, 3.612], [2.551, 1.275, 4.513], [2.554, 3.832, 4.512], [5.112, 1.278, 4.512], [0.0, 3.831, 4.513], [3.833, 1.276, 5.407], [3.831, 3.83, 5.406], [1.275, 1.276, 5.417], [1.278, 3.831, 5.418], [3.83, -0.004, 6.305], [3.831, 2.555, 6.306], [1.273, 2.552, 6.328], [1.279, 5.111, 6.326], [5.093, 2.555, 7.22], [2.566, 2.554, 7.218], [2.567, 0.0, 7.219], [5.096, 5.106, 7.216], [2.61, 3.832, 8.108], [5.058, 1.275, 8.107], [5.072, 3.831, 8.119], [2.596, 1.277, 8.118], [3.832, 1.278, 9.044], [3.835, 3.829, 9.044], [1.303, 3.831, 9.327], [1.256, 1.277, 9.327], [3.835, 2.554, 10.716], [3.835, 5.108, 10.716], [1.281, 2.554, 11.085], [1.28, 5.109, 11.085], [5.0, 3.83, 12.28], [2.671, 1.278, 12.279], [5.142, 1.275, 13.445], [2.53, 3.833, 13.445], [5.094, 3.824, 14.616], [2.579, 1.284, 14.616], [1.282, -0.001, 15.928], [3.837, 2.554, 15.978], [3.837, -0.001, 15.953], [1.282, 2.554, 15.953], [5.122, 1.256, 17.291], [2.552, 3.852, 17.291], [5.113, 3.803, 18.462], [2.561, 1.306, 18.462]]}}], "notes_on_the_results": {"notes": ["the search could add or remove atoms at the chemical potentials given, as if from a reservoir, and the interface energy includes what that gained; had the two crystals been their only source, with pure elements left over, the same cells would give 4.46 J/m², or less if those elements reacted in turn"]}, "run_times": ["structure search with the learned potential PET-MAD, 3 runs (102 to 148 atoms): 1,035 to 1,239 s each on 16 vCPUs (AMD EPYC).", "r²SCAN relaxation in our DFT code (108 atoms): 217 s on 16 vCPUs (AMD EPYC).", "r²SCAN single point in our DFT code (108 atoms): 251 s on 16 vCPUs (AMD EPYC)."]}